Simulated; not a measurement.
{"formula": "Mn2RuSi", "space_group": "Pmm2", "property": "Mössbauer parameters", "of": {"nucleus": "99Ru"}, "method": {"name": "r²SCAN", "program": "dft", "known_error": "In our tests its isomer shifts missed 11 measured ones by 0.06 mm/s on average, of a range of 1.9."}, "notes": ["The parameters are for atoms at rest. Velocities are for the γ ray of 89.4 keV. The coupling is eQVzz, for the excited level's tabulated quadrupole moment Q of +231 mb (Stone, IAEA, INDC(NDS)-0833, 2021).", "The hyperfine field rests on the calculated magnetic order, leaves out its orbital and dipolar parts, which can be as large, and isn't given as a value. In our tests on two oxides, with parallel spins, it was 0.9 and 2.9 times the measured one.", "The isomer shift is against Ru metal, from the density at the nucleus by a straight line that is fitted to the measured shifts of 11 sites. Four of those are complex ions, which we calculated in salts of our own choice. We haven't compared this nucleus's calculated couplings with measured ones.", "The gradients are those of the magnetic state, whose order, uneven filling of the orbitals or slight distortion can give a site a gradient or an asymmetry that the structure's symmetry forbids.", "The remaining notes are on the crystal's structure and ground state.", "r²SCAN can give a metal moments that are too large, or that the real one lacks, and can choose the wrong order.", "r²SCAN's large moments on Mn made several metals' volumes over 5% too large in our tests."], "caution": "The crystal's structure or ground state is in some doubt; see the notes after the results.", "structure": {"cell": {"a": 3.035, "b": 4.132, "c": 4.076}, "sites": [["Mn", "1a", 0, 0, 0], ["Mn", "1c", 0.5, 0, 0.487], ["Ru", "1b", 0, 0.5, 0.4416], ["Si", "1d", 0.5, 0.5, 0.9376]], "relaxed_in": "r²SCAN", "starting_structure": "a calculated one from the Alexandria database"}, "values": {"sites": {"Ru": {"isomer_shift_mm_per_s": -0.28, "quadrupole_coupling_mm_per_s": 0.41, "Vzz_1e21_V_per_m2": 5.23, "asymmetry": 0.54, "Vzz_axis": "along a", "contact_hyperfine_field_T": null}}}, "ground_state": {"method": "r²SCAN", "program": "dft", "energy_above_hull_meV_per_atom": 77, "magnetic_order": "antiferromagnetic"}, "notes_on_the_results": {"notes": ["At Ru the calculation gives a contact hyperfine field of size 16.6 T.", "By Löwdin's projections, Ru's d orbitals hold 7.58 electrons, and dxy + dx²−y² − (dxz + dyz)/2 − dz² is +0.09, with z along the axis of Vzz. These counts move charge from anions to cations, so they compare only between sites with like neighbours, and to about 0.03 electron. A positive imbalance makes Vzz more positive, but uneven p orbitals, which aren't counted, often outweigh it.", "The remaining notes are on the crystal's structure and ground state.", "The crystal's relaxation began in space group Pmmm with 4 atoms in the primitive cell, and didn't keep that symmetry.", "Another structure of this formula, one from the Materials Project in space group F-43m, lies 19 meV per atom below the crystal."]}, "run_times": {"this_property": ["r²SCAN single point with electric field gradients, 2 runs (8 atoms, spin-polarised): 22 s (1,848 k-points) and 1.8 min (3,724 k-points) on 16 vCPUs.", "r²SCAN single point (8 atoms, 864 k-points, spin-polarised): 17 s on 16 vCPUs (AMD EPYC).", "Together these used 39 vCPU-minutes."]}}